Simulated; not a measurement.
{"formula": "Cs4PbBr6", "space_group": "R-3c", "property": "the electronic and static permittivities, Born charges and optical vibrations at Γ", "method": {"name": "the dielectric response, starting from the crystal as relaxed in HSE06+D3", "program": "our DFT code", "run_in": "HSE06+D3", "by_quantity": ["birefringence: HSE06+D3, of the electrons alone, at long wavelengths; in size", "refractive index: HSE06+D3, of the electrons alone, at long wavelengths"], "in_general": "Perturbation theory gives the electronic permittivity and, except in most magnets, the Born charges. Where it can't take the ground state's functional, another stands in. Harmonic vibrations give the ions' part. Against measurements, r²SCAN's electronic permittivity was typically 5% off (HSE06's 2%), at worst 31% high or 66% low, and the top frequency 3%. Across 120 crystals, r²SCAN's static permittivity was typically 4% off below 20, and 21% above. Our DFT code gives the electrons' response and force constants. A repeat uses VASP. Our own scripts take slopes where runs give only forces or Berry phases, impose symmetry and sum rules, find the modes, and apply Gonze and Lee's formulas.", "caveats": ["Our DFT code calculated the response to a field and the vibrations at Γ by perturbation theory in HSE06+D3, for the relaxed crystal. The force constants come from a coarser k-mesh than usual, and are corrected by the change that r²SCAN shows between the two. The field's k-mesh was a little too coarse. So the response is corrected by two thirds of the change that r²SCAN shows from that mesh to a converged one, since HSE06's electronic permittivity changed by about that share in our tests.", "Those differ slightly, which adds to the error of any difference between the runs, and can by itself fail a check."]}, "caution": "Some of these results are doubtful; see the notes after them.", "values": {"electronic_permittivity": 3.01, "static_permittivity": 7.4, "refractive_index": 1.735, "birefringence": 0.012, "lowest_optical_vibration_at_Γ_in_cm⁻¹": 19, "highest_vibration_at_Γ_without_the_longitudinal_shift_in_cm⁻¹": 128, "highest_vibration_at_Γ_with_the_longitudinal_shift_in_cm⁻¹": 133}, "structure": {"cell": {"a": 13.516, "c": 17.118}, "sites": [["Cs", "6a", 0, 0, 0.25], ["Cs", "18e", 0.3767, 0, 0.25], ["Pb", "6b", 0, 0, 0], ["Br", "36f", 0.0302, 0.1953, 0.3975]], "relaxed_in": "HSE06+D3", "starting_structure": "a measured one from the Crystallography Open Database"}, "notes_on_the_results": {"notes": ["Our DFT code calculated the response to a field and the vibrations at Γ by perturbation theory in HSE06+D3, for the relaxed crystal. The force constants come from a coarser k-mesh than usual, and are corrected by the change that r²SCAN shows between the two. The field's k-mesh was a little too coarse. So the response is corrected by two thirds of the change that r²SCAN shows from that mesh to a converged one, since HSE06's electronic permittivity changed by about that share in our tests. Uncorrected, its mean is 2.99.", "Electronic permittivity ε∞, with the ions held: 3.00 in the plane of a and b and 3.04 along c, with a mean of 3.01. Well below the gap and above the vibrations, the mean gives a refractive index of 1.735, and the birefringence is 0.012, with the higher index for a field along c.", "Born charges in e, as means over directions: Cs1 +1.23 (principal values +0.97, +0.97 and +1.76), Cs2 +1.30 (principal values +1.10, +1.25 and +1.56), Pb +3.07, Br −1.37 (principal values −2.11, −1.02 and −0.97).", "Static permittivity, with the ions free and the cell held: 7.27 in the plane of a and b and 7.53 along c, with a mean of 7.36. Of the 4.35 that the ions add to the mean, 1.12 comes from the vibration at 89 cm⁻¹ (kinetic energy 58% Br, 23% Pb and 19% Cs), 1.06 from that at 92 cm⁻¹ (48% Br and 44% Pb) and 0.95 from that at 73 cm⁻¹ (55% Br and 36% Cs). The lowest vibration that adds 0.1 or more is at 51 cm⁻¹ (58% Cs, 23% Br and 19% Pb), and adds 0.18. The polar vibrations' mean frequency, weighted by what each adds and taken over inverse squares, is 74 cm⁻¹. That leaves out those under 41 cm⁻¹, which together add only 0.10.", "Optical vibrations at Γ, without the longitudinal shift, run from 19 to 128 cm⁻¹, and number 63. The lowest one's kinetic energy is 66% Cs and 34% Br, and the highest one's 100% Br. With the field that a long polar wave brings, the highest frequency in any direction is 133 cm⁻¹, and that vibration's kinetic energy is 60% Br, 23% Pb and 16% Cs.", "The lowest frequency is too near zero to tell whether the crystal would distort, since for such a vibration a real one under 20 cm⁻¹ can't be told from an imaginary one."], "on_the_method": {"caveats": ["The lowest frequency is too near zero to tell whether the crystal would distort, since for such a vibration a real one under 20 cm⁻¹ can't be told from an imaginary one."]}}, "run_times": {"this_calculation": ["Our DFT code, HSE06+D3 DFPT Γ-point phonons with their ground state (22 atoms, 4 k-points): 1.8 min on 32 vCPUs (Intel Xeon).", "Our DFT code, r²SCAN DFPT Γ-point phonons with their ground state, 2 runs (22 atoms): 32 s (4 k-points) and 64 s (3×3×3 k-mesh) on 16 vCPUs.", "Our DFT code, HSE06 single point (22 atoms, 4 k-points): 17 s on 16 vCPUs (Intel Xeon).", "Our DFT code, HSE06 DFPT permittivity and Born charges with their ground state (22 atoms, 4 k-points): 2.9 min on 32 vCPUs (AMD EPYC).", "Our DFT code, r²SCAN DFPT permittivity and Born charges with their ground state (22 atoms, 4 k-points): 53 s on 16 vCPUs (Intel Xeon).", "Our DFT code, r²SCAN DFPT permittivity and Born charges with their ground state (22 atoms, 3×3×3 k-mesh, 3×3×3 k-mesh for the density and further k-points of its own for the field's response): 28 s on 16 vCPUs (Intel Xeon).", "Together these used 3.4 vCPU-hours."]}}